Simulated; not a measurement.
{"material": "amorphous SiO₂/largely crystalline HfO₂ with an oxide layer of 75% Nb and 25% Mo", "family": "dipole layers between amorphous silica and largely crystalline hafnia", "design": {"dopant": "Mo", "codopant": "Nb", "share": 75}, "added_cations_1e14_per_cm2": {"Mo": 1.81, "Nb": 5.44}, "method": "Learned potentials made this structure. NEP89 quenched the two films, and PET-MAD relaxed them, and then, with every mass set to 25 u, melted the middle of the stack at 5000 K, held it at 3200 K for 4.5 ps, cooled it to 1400 K in 9 ps and then to 100 K, and relaxed it. r²SCAN at 500 eV (PAW, Γ point, dipole correction) then relaxed it for up to 12 steps, towards 0.12 eV/Å. Atoms tagged 0 stayed where the potentials put them, and those tagged 2 moved as one body. The undoped stacks' and crystalline oxides' values were calculated beforehand in the DFT code, with the same PAW files. A threshold shift is the vacuum step of a blank, which is the same stack with a layer of HfO₂, less this stack's.", "check_against_measurements": "This method missed its check: for six elements, differences between mean shifts were 0.32 V off, where 0.25 was allowed and predicting no change gives 0.44. That supports a large change's direction, and not its size. The other quantities are unchecked. No measured shift was compared for Mo. No measured shift was compared for Nb.", "limits": "There is no silicon channel, gate metal or fixed charge, and the layer was put at the interface by hand. The potentials have no explicit long-range electrostatics. PET-MAD's energies favour large dipoles more than r²SCAN's do, so it probably exaggerates differences between layers. The slab's free faces can set its gap. The melt's height is fixed by an assumed volume for each oxide, which the added thickness mostly repeats.", "note": "This is one small glass. Its step scatters from glass to glass by 0.6 to 1.2 V, depending on the layer, so only the mean of many is a prediction. A state's shares are as the DFT code divides it among the atoms, and another division would give other shares.", "zero_of_the_shifts": "The blank only adds HfO₂ to HfO₂, which should shift nothing, yet its vacuum step lies 0.26 ± 0.05 V from that of the stack with no layer, for an unknown cause. So the zero of these shifts is unsure by about that much, and those from the blank were mostly more negative than the measured ones. This layer's mean shift is negative from the blank and positive from the stack with no layer, so the calculation doesn't show which way it moves a threshold.", "threshold_shift_of_all_cells_V": {"mean": -0.178, "standard_error": 0.065, "cells": 124, "mean_from_the_stack_with_no_layer": 0.084}, "r2SCAN": {"vacuum_step_hafnia_less_silica_eV": -1.107, "slab_gap_eV": 2.668, "highest_filled_state_shares": {"O": 0.95, "Si": 0.0, "Hf": 0.04, "Nb": 0.01, "Mo": 0.0}, "lowest_empty_state_shares": {"O": 0.38, "Si": 0.0, "Hf": 0.05, "Nb": 0.03, "Mo": 0.54}, "threshold_shift_V": 0.311, "largest_force_left_eV_per_angstrom": 0.104, "dopants": {"Mo": {"effective_coordination_number": 4.39, "oxygen_bond_angstrom": 1.815, "share_of_its_oxygens_on_Si": 0.0, "share_of_its_oxygens_on_Hf": 0.78}, "Nb": {"effective_coordination_number": 4.29, "oxygen_bond_angstrom": 1.897, "share_of_its_oxygens_on_Si": 0.14, "share_of_its_oxygens_on_Hf": 0.68}}, "Si_O_Si_bridges": 46, "oxygens_on_one_Si": 4, "O_O_bonds": 0}, "structure_from_the_learned_potentials": {"cell_angstrom": [10.5, 10.5, 30.0], "elements": "O Si O O Si O O O Si O O O Si Si O O Si O O Si Si Si O O O O O O O Si Si O O Si O Si Si O Si O O O O O O O Si O O Si O Si O Si O Si O O O Si O O O Si O O Si Si O O O O O O Hf O O Hf O Hf O Hf O O Hf O O O O O O Hf O O Hf Hf O O Hf O Hf O O O O O O Hf Hf Hf O Hf O Hf Hf O Hf O O O O Hf O O O Hf Hf O O Hf O O O Hf O O Hf O O O Hf O O O O O O O Nb O O O O Nb Mo O O O O Nb Nb Nb Mo Nb O O O O O O O O O", "tags": "11101001111001111000000001101101110011010000100011111010011010010000101122212222121121212211212111112211211111222112112211221221122212111222122111111111111111111111111111111", "positions_angstrom": [[0.652, 8.848, 12.645], [10.199, 10.017, 13.302], [6.017, 6.263, 9.021], [5.727, 4.44, 7.328], [4.02, 8.131, 11.724], [9.86, 3.636, 5.928], [4.069, 10.345, 7.667], [7.685, 8.085, 10.672], [0.781, 1.938, 11.798], [6.778, 4.058, 9.815], [5.231, 7.659, 12.703], [3.89, 1.062, 5.324], [5.192, 7.603, 6.112], [7.24, 1.49, 10.095], [0.758, 4.95, 10.036], [3.163, 5.828, 9.19], [1.564, 6.167, 9.316], [2.062, 2.992, 5.677], [9.553, 6.292, 6.086], [6.739, 4.906, 8.486], [4.602, 10.347, 6.122], [10.162, 10.208, 6.554], [0.714, 2.523, 7.865], [4.682, 3.587, 5.24], [3.867, 2.398, 7.583], [8.653, 9.513, 12.993], [2.283, 1.539, 12.181], [0.279, 1.008, 5.757], [8.679, 1.836, 9.271], [8.542, 8.661, 9.356], [3.622, 2.554, 5.963], [1.244, 7.494, 10.243], [4.813, 1.402, 12.392], [8.176, 9.483, 11.457], [6.201, 0.14, 6.289], [4.479, 6.776, 8.956], [1.184, 7.51, 11.899], [0.669, 1.711, 10.216], [4.22, 1.172, 8.609], [3.403, 1.044, 9.965], [7.399, 4.626, 5.352], [4.439, 8.884, 5.414], [8.222, 4.952, 7.799], [5.248, 6.187, 5.318], [5.837, 1.453, 9.167], [1.017, 6.368, 7.794], [5.783, 4.693, 5.736], [9.318, 7.638, 8.422], [0.329, 6.185, 12.319], [10.48, 4.836, 11.471], [3.633, 9.692, 11.832], [3.559, 0.78, 11.558], [10.267, 0.93, 12.508], [8.778, 4.847, 6.253], [7.135, 0.102, 10.971], [7.301, 9.563, 6.792], [8.658, 9.953, 6.013], [0.49, 3.48, 12.196], [2.744, 7.299, 12.297], [10.303, 7.266, 7.178], [7.364, 2.451, 11.458], [10.142, 0.188, 8.108], [4.367, 7.405, 7.483], [7.412, 4.047, 11.31], [7.586, 9.566, 8.394], [0.325, 8.695, 6.524], [10.347, 1.604, 8.876], [0.586, 2.57, 6.249], [8.878, 4.727, 11.29], [6.732, 8.081, 6.39], [9.439, 9.608, 10.37], [4.372, 7.854, 10.17], [8.747, 9.395, 22.745], [5.248, 6.672, 22.945], [1.748, 8.146, 24.33], [6.946, 5.16, 21.108], [3.49, 1.75, 24.754], [10.494, 0.31, 23.224], [5.241, 4.143, 22.748], [10.494, 5.559, 23.231], [8.229, 5.958, 16.555], [5.25, 8.146, 24.335], [8.826, 2.124, 18.3], [3.735, 8.033, 20.759], [6.996, 0.308, 23.232], [0.005, 7.994, 20.709], [6.993, 1.748, 24.759], [6.983, 0.436, 17.319], [10.498, 9.441, 24.697], [1.746, 6.672, 22.942], [4.989, 2.822, 15.095], [8.688, 4.063, 20.692], [1.744, 1.422, 22.938], [10.419, 2.762, 20.624], [8.742, 2.895, 24.335], [1.858, 8.996, 20.673], [3.591, 0.047, 21.086], [6.806, 8.05, 20.748], [8.78, 3.876, 17.098], [5.266, 2.242, 19.129], [1.742, 2.894, 24.332], [7.001, 9.442, 24.708], [1.723, 2.431, 18.775], [10.449, 10.483, 21.136], [3.497, 7.002, 24.754], [5.27, 10.104, 19.129], [3.419, 2.723, 20.675], [6.982, 1.159, 19.335], [0.029, 1.109, 19.436], [5.201, 9.688, 17.042], [10.494, 1.747, 24.755], [3.495, 5.559, 23.229], [8.746, 6.672, 22.944], [1.711, 0.358, 16.003], [1.78, 3.9, 20.628], [8.744, 1.425, 22.942], [0.032, 6.455, 19.312], [3.514, 5.158, 21.073], [3.5, 9.444, 24.706], [10.499, 7.0, 24.759], [1.872, 7.58, 19.061], [8.692, 9.019, 20.675], [5.253, 9.393, 22.749], [5.246, 1.421, 22.945], [7.28, 2.706, 20.536], [8.748, 8.146, 24.332], [6.995, 5.557, 23.233], [10.495, 5.32, 21.116], [5.322, 5.024, 18.616], [3.495, 0.308, 23.228], [6.985, 4.19, 24.709], [1.752, 9.393, 22.745], [3.0, 0.63, 14.516], [5.242, 2.896, 24.334], [6.963, 0.05, 21.089], [9.09, 4.857, 18.875], [5.193, 4.088, 20.486], [8.736, 4.145, 22.751], [6.999, 6.998, 24.76], [1.742, 4.143, 22.748], [3.508, 1.189, 19.322], [10.487, 4.19, 24.705], [3.49, 4.193, 24.706], [2.36, 5.849, 16.54], [8.824, 2.112, 15.732], [3.628, 3.626, 17.137], [1.763, 10.425, 19.324], [1.577, 2.339, 16.09], [8.846, 0.606, 16.697], [6.637, 8.084, 17.281], [8.773, 10.344, 19.192], [1.739, 8.736, 16.029], [3.873, 8.072, 17.305], [6.143, 6.262, 13.649], [2.138, 7.471, 17.193], [8.656, 7.553, 19.026], [0.067, 7.163, 17.382], [5.368, 5.732, 15.361], [0.119, 0.483, 17.403], [4.714, 1.25, 14.31], [1.73, 3.784, 17.226], [5.254, 4.472, 16.821], [8.353, 7.594, 17.205], [5.261, 9.036, 20.785], [5.55, 10.283, 15.168], [0.025, 10.413, 14.832], [8.822, 9.067, 16.285], [6.819, 3.558, 16.846], [3.531, 0.384, 17.26], [0.088, 4.371, 16.53], [7.646, 6.946, 14.044], [6.506, 4.825, 12.419], [1.434, 4.943, 18.929]]}, "structure_after_r2SCAN": {"cell_angstrom": [10.5, 10.5, 30.0], "elements": "O Si O O Si O O O Si O O O Si Si O O Si O O Si Si Si O O O O O O O Si Si O O Si O Si Si O Si O O O O O O O Si O O Si O Si O Si O Si O O O Si O O O Si O O Si Si O O O O O O Hf O O Hf O Hf O Hf O O Hf O O O O O O Hf O O Hf Hf O O Hf O Hf O O O O O O Hf Hf Hf O Hf O Hf Hf O Hf O O O O Hf O O O Hf Hf O O Hf O O O Hf O O Hf O O O Hf O O O O O O O Nb O O O O Nb Mo O O O O Nb Nb Nb Mo Nb O O O O O O O O O", "tags": "11101001111001111000000001101101110011010000100011111010011010010000101122212222121121212211212111112211211111222112112211221221122212111222122111111111111111111111111111111", "positions_angstrom": [[0.665, 8.75, 12.564], [10.238, 9.894, 13.252], [6.022, 6.262, 9.018], [5.727, 4.44, 7.328], [4.02, 8.054, 11.745], [9.86, 3.636, 5.928], [4.069, 10.345, 7.667], [7.681, 8.071, 10.658], [0.82, 1.875, 11.808], [6.769, 4.036, 9.801], [5.22, 7.597, 12.742], [3.89, 1.062, 5.324], [5.192, 7.603, 6.112], [7.241, 1.472, 10.084], [0.821, 4.873, 10.015], [3.185, 5.794, 9.161], [1.588, 6.114, 9.292], [2.062, 2.992, 5.677], [9.553, 6.292, 6.086], [6.739, 4.906, 8.486], [4.602, 10.347, 6.122], [10.162, 10.208, 6.554], [0.714, 2.523, 7.865], [4.682, 3.587, 5.24], [3.867, 2.398, 7.583], [8.669, 9.466, 12.975], [2.334, 1.512, 12.179], [0.279, 1.008, 5.757], [8.678, 1.833, 9.258], [8.538, 8.655, 9.349], [3.622, 2.554, 5.963], [1.257, 7.424, 10.226], [4.883, 1.229, 12.331], [8.178, 9.458, 11.442], [6.201, 0.14, 6.289], [4.479, 6.776, 8.956], [1.208, 7.403, 11.87], [0.662, 1.66, 10.226], [4.22, 1.172, 8.609], [3.408, 1.001, 9.96], [7.399, 4.626, 5.352], [4.439, 8.884, 5.414], [8.222, 4.952, 7.799], [5.248, 6.187, 5.318], [5.837, 1.444, 9.163], [1.017, 6.368, 7.794], [5.783, 4.693, 5.736], [9.318, 7.638, 8.422], [0.343, 6.094, 12.298], [10.519, 4.754, 11.435], [3.564, 9.6, 11.8], [3.566, 0.692, 11.543], [10.348, 0.848, 12.557], [8.778, 4.847, 6.253], [7.146, 0.087, 10.967], [7.301, 9.563, 6.792], [8.658, 9.953, 6.013], [0.5, 3.411, 12.197], [2.758, 7.18, 12.287], [10.303, 7.266, 7.178], [7.385, 2.426, 11.446], [10.142, 0.188, 8.108], [4.367, 7.405, 7.483], [7.451, 4.016, 11.271], [7.586, 9.566, 8.394], [0.325, 8.695, 6.524], [10.347, 1.604, 8.876], [0.586, 2.57, 6.249], [8.929, 4.656, 11.195], [6.732, 8.081, 6.39], [9.441, 9.594, 10.363], [4.383, 7.814, 10.19], [9.045, 8.828, 22.544], [5.546, 6.106, 22.743], [2.046, 7.58, 24.129], [7.242, 4.628, 20.922], [3.787, 1.184, 24.553], [10.792, -0.257, 23.023], [5.539, 3.576, 22.547], [10.792, 4.992, 23.03], [8.525, 5.465, 16.299], [5.548, 7.579, 24.134], [9.108, 1.646, 18.091], [4.039, 7.498, 20.556], [7.293, -0.258, 23.03], [0.3, 7.471, 20.486], [7.291, 1.181, 24.558], [7.302, -0.074, 17.094], [10.796, 8.875, 24.496], [2.043, 6.105, 22.741], [5.117, 2.457, 15.048], [8.983, 3.549, 20.492], [2.042, 0.856, 22.737], [10.688, 2.251, 20.454], [9.04, 2.328, 24.134], [2.162, 8.472, 20.451], [3.894, -0.502, 20.879], [7.116, 7.529, 20.514], [9.024, 3.426, 16.9], [5.558, 1.727, 18.968], [2.04, 2.328, 24.13], [7.299, 8.875, 24.506], [1.983, 1.944, 18.625], [10.74, 9.944, 20.936], [3.795, 6.436, 24.553], [5.557, 9.599, 18.903], [3.695, 2.182, 20.514], [7.279, 0.639, 19.118], [0.307, 0.621, 19.262], [5.434, 9.195, 16.842], [10.792, 1.181, 24.554], [3.793, 4.992, 23.028], [9.044, 6.106, 22.742], [1.999, -0.121, 15.909], [2.079, 3.384, 20.431], [9.042, 0.859, 22.741], [0.331, 5.945, 19.098], [3.807, 4.615, 20.874], [3.798, 8.878, 24.504], [10.797, 6.433, 24.557], [2.179, 7.105, 18.813], [8.998, 8.516, 20.467], [5.551, 8.826, 22.548], [5.543, 0.855, 22.744], [7.586, 2.187, 20.312], [9.046, 7.579, 24.131], [7.292, 4.991, 23.031], [10.796, 4.81, 20.906], [5.64, 4.552, 18.472], [3.792, -0.258, 23.027], [7.283, 3.624, 24.508], [2.049, 8.827, 22.543], [3.157, 0.206, 14.324], [5.54, 2.33, 24.132], [7.248, -0.482, 20.88], [9.363, 4.388, 18.686], [5.503, 3.548, 20.29], [9.034, 3.578, 22.55], [7.297, 6.432, 24.558], [2.04, 3.577, 22.547], [3.786, 0.704, 19.149], [10.785, 3.624, 24.504], [3.788, 3.627, 24.505], [2.699, 5.316, 16.305], [9.023, 1.703, 15.534], [3.925, 3.104, 17.191], [2.048, 9.927, 19.137], [1.918, 1.874, 15.926], [9.148, 0.169, 16.454], [6.836, 7.585, 17.072], [9.07, 9.861, 19.01], [1.966, 8.26, 15.765], [4.088, 7.659, 17.038], [6.174, 6.181, 13.656], [2.346, 6.955, 16.921], [8.973, 7.096, 18.744], [0.448, 6.595, 17.136], [5.527, 5.37, 15.276], [0.405, 0.032, 17.242], [4.861, 0.893, 14.223], [2.031, 3.325, 17.047], [5.482, 4.012, 16.682], [8.532, 7.11, 16.97], [5.562, 8.5, 20.566], [5.741, 9.907, 14.988], [0.105, 10.122, 14.806], [9.118, 8.546, 16.118], [7.048, 3.102, 16.704], [3.778, -0.068, 17.072], [0.359, 3.85, 16.38], [7.638, 6.913, 14.129], [6.589, 4.815, 12.387], [1.735, 4.458, 18.747]]}, "run_times": ["melt and quench of 2 cells with the learned potential PET-MAD, 64 runs (173 atoms): 2,499 to 8,274 s each on 4 vCPUs (AMD EPYC, Intel Xeon).", "r²SCAN relaxation, 127 runs (173 atoms): 129 to 1,338 s each on 16 vCPUs (AMD EPYC, Intel Xeon).", "HSE06 single point, 4 runs (173 atoms): 445 to 1,099 s each on 16 vCPUs (AMD EPYC, Intel Xeon)."]}